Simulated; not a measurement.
{"formula": "Ba3SnP3", "space_group": "P2_1/c", "property": "point defect", "of": {"defect": "N on P's site", "site": ["P", "4e", 0.3407, 0.0314, 0.0806]}, "method": {"name": "r²SCAN+rVV10 supercell at one k-point, searched from several starting structures in PBEsol, corrected for its size, and set against HSE06's band edges", "program": "VASP 6.6.1, with our DFT code for the band edges and the permittivity, and pydefect 0.10.1 for the correction"}, "notes": ["Charges from +2 to −2 were calculated, in a supercell of 56 atoms whose images lie 9.5 Å apart. There, at one mean-value k-point, away from Γ, VASP relaxed 17 defect structures with PBEsol, and then, with r²SCAN+rVV10, the best at each charge that the defect held. A relaxation stops, often at its first step in the second functional, once it is predicted to gain under 4 meV more in the first or 8 meV in the second, and that gain is counted. One that runs out of steps may have up to 50 meV left. The size correction (after Kumagai and Oba) uses a static permittivity of 21 to 28 by axis. Of three sites it is on the one that is lowest at a charge of 0, by 0.08 and 0.09 eV in PBEsol. Its other charges were started only there, and on another site its levels may differ.", "N₂ is taken as no richer than at 1000 K and 1 bar, and all else is at 0 K.", "An electron that might trap itself beside it wasn't sought. Only the nearest neighbours are listed, so longer bonds may be left out."], "caution": "The crystal's structure or ground state is in some doubt; see the notes after the results.", "structure": {"cell": {"a": 8.819, "b": 12.697, "c": 8.625, "beta": 114.23}, "sites": [["Ba", "4e", 0.0001, 0.1648, 0.0088], ["Ba", "4e", 0.2321, 0.5696, 0.2016], ["Ba", "4e", 0.4396, 0.2053, 0.821], ["Sn", "4e", 0.3354, 0.5062, 0.8616], ["P", "4e", 0.1664, 0.1322, 0.433], ["P", "4e", 0.2574, 0.6972, 0.8749], ["P", "4e", 0.3407, 0.0314, 0.0806]], "relaxed_in": "r²SCAN+rVV10", "starting_structure": "a calculated one from the Materials Project"}, "values": {"host_band_gap_eV": 1.38, "stable_charges": [0, -2], "further_charges_may_be_stable": true, "transition_levels": [{"charges": "0/-2", "above_valence_band_eV": 0.96, "below_conduction_band_eV": 0.41}], "formation_energy_with_fermi_level_at_valence_band_top_eV": {"0": 1.88, "-1": 2.88, "-2": 3.81}, "formation_energy_with_fermi_level_in_mid_gap_eV": 1.88, "growth_for_these_energies": {"favours_the_defect": "most", "chemical_potentials_from_elements_at_0_K_eV": {"N": -1.19, "P": -0.91}, "in_equilibrium_with": ["solid Ba₅P₄ from the Materials Project", "solid BaSn₂ from the Materials Project", "solid Ba₃P₃N₇ (structure by analogy)"]}, "capture_of_a_carrier": {"charge_before": -2, "captures": "hole", "zero_phonon_line_eV": 0.93, "relaxation_energy_eV": 0.39, "mean_phonon_energy_meV": 25, "huang_rhys_factor": 16.0, "classical_barrier_to_nonradiative_capture_eV": 0.18, "emission_peak_if_radiative_eV": 0.54, "emission_width_at_300_K_eV": 0.35}}, "ground_state": {"method": "r²SCAN+rVV10", "program": "our DFT code", "energy_above_hull_meV_per_atom": 0, "magnetic_order": "none"}, "notes_on_the_results": {"notes": ["Aligned by the mean electrostatic potential, HSE06's valence-band top lies 0.21 eV below r²SCAN+rVV10's, and its conduction-band bottom 0.17 eV above r²SCAN+rVV10's, whose gap is 1.00 eV with the supercell's settings. These values leave out spin–orbit coupling, which hardly changes the ground state's gap. Unless it is said below, a deep level stays put while those edges move, so its depth changes by that edge's shift.", "The level (0/−2) takes more than one electron at once, but there the charge −1 lies 0.03 eV higher, so near that a negative U isn't shown.", "At a charge of 0, it has 1 Sn at 2.09 Å, where P had 1 Sn at 2.49 Å, and lies 1.1 Å off the site. At a charge of −2, it has 1 Sn at 2.11 Å and 2 Ba at 2.58 Å, where P had 1 Sn at 2.49 Å, and lies 1.4 Å off the site, and one Sn atom has moved 0.8 Å towards the defect's site.", "At a charge of −2 the defect can capture a hole from the valence-band top, which frees 0.93 eV. The atoms then move, by 4.9 amu^½ Å in mass-weighted distance, and give 0.39 eV to phonons, so the emission peaks at 0.54 eV. Of that relaxation, 0.10 eV is the correction for the cell's size, mostly for the ions' polarisation beyond it. The motion and its forces are only those within the cell. By the forces that set off that motion, the phonons' mean energy is 25 meV, and so the Huang–Rhys factor is 16. That makes the band 0.23 eV wide at half its height in the cold, and 0.35 eV at 300 K. The two states' parabolas cross 0.18 eV up, which is the classical barrier to capture without light. Any error in HSE06's gap passes into these energies. This capture is at the level (−1/−2), 0.93 eV above the valence-band top and 0.44 eV below the conduction-band bottom. That isn't among the levels above, since the state at a charge of −1 misses being stable by 0.03 eV where it comes nearest. In that state, with one unpaired electron and 71% of the atoms' spin on one N, two Sn and one P, it has 1 Sn at 2.12 Å, where P had 1 Sn at 2.49 Å, and lies 1.3 Å off the site. Stiff modes rule the phonons' mean energy, so the Huang–Rhys factor is a lower bound. In our tests in GaN, this method's emission peaks were 0.15 to 0.9 eV too low.", "The remaining notes are on the crystal's structure and ground state.", "At its size, the gap in r²SCAN+rVV10 is typically 20 to 40% too narrow, by our tests, and can be under half the real one."], "on_the_method": {"known_error": "This sort of defect wasn't checked systematically, but donors' levels deeper than 0.1 eV were 0.4 eV from measured ones on average, and anion vacancies' 0.6 eV; formation energies were 0.5 eV off for Schottky and Frenkel pairs, nearly all in halides, and a like calculation of neutral oxygen vacancies was 0.8 eV off."}}, "run_times": {"this_property": ["Our DFT code, r²SCAN single point (28 atoms, 12 k-points): 24 s on 4 vCPUs (AMD EPYC).", "Our DFT code, r²SCAN single point (28 atoms, 48 k-points): 22 s on 16 vCPUs (AMD EPYC).", "Our DFT code, r²SCAN single point with band energies, 3 runs (28 atoms, 12 k-points): from 11 s (bands at 10 k-points) to 31 s (bands at 49 k-points) on 16 vCPUs (AMD EPYC), summing to 57 s.", "Our DFT code, HSE06 single point with band energies (28 atoms, 10 k-points, bands at 6 k-points): 6.3 min on 32 vCPUs (AMD EPYC).", "Our DFT code, r²SCAN single point with band energies (28 atoms, 24 k-points, bands at 4 k-points): 14 s on 16 vCPUs (AMD EPYC).", "Our DFT code, r²SCAN DFPT Γ-point phonons, permittivity and Born charges with their ground state (28 atoms, 32 k-points, further k-points of its own for the field's response): 6.4 min on 16 vCPUs (AMD EPYC).", "pydefect, finite-size charge corrections, 16 runs: 2 to 3 s each on 4 vCPUs, summing to 39 s.", "Its runs, timed or not, include those on the perfect crystal, and any on an element, but not those behind its hull of competing phases."]}}